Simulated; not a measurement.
{"formula": "La8P3NTe4", "space_group": "R-3m", "property": "optical response and colour of a metal", "method": {"name": "r²SCAN+rVV10", "program": "dft", "known_error": "In our tests on 21 metals, its reflectance near 633 nm missed the measured one by 4 percentage points in the median, but by 19 to 28 in copper, TiN and AuAl₂, and in an earlier test by 38 in VN."}, "notes": ["The spectrum is that of independent particles, without local fields or spin–orbit coupling. The free electrons' damping isn't calculated, but taken as 0.1 eV. The transitions between bands are smeared by 0.1 eV, and their lifetimes, which would smooth peaks and dips, are left out.", "A reflectance is a flat surface's at normal incidence, and the colour is that of its mirror reflection in daylight. They and ε are means over polarisations. The film is free-standing and has that mean ε, and the sunlight is AM1.5G. The sphere is far smaller than the wavelength, and a value for a range is a mean over photon energy. The dip is the lowest clear local minimum from 390 to 750 nm, and its place is only rough.", "r²SCAN+rVV10 misplaces the f levels of La, so the transitions from or to them are unreliable.", "The lowest plasmon is taken as the first energy at which ε₁ rises through zero with an ε₂ under 2, or under 5 if that zero is sharp. The strongest peak of energy loss can lie far higher. Over 8 eV ε₁ often grazes zero, so the plasmon can be many eV wide, and another zero could have counted. Its energy hasn't been tested against measurement."], "values": {"unscreened_plasma_energy_of_free_electrons_eV": 2.63, "least_unscreened_plasma_energy_over_polarisations_eV": 1.76, "polarisation_of_plasmon_and_onset": "across c", "lowest_plasmon_eV": 14.45, "interband_onset_eV": null, "reflectance_percent": {"450 nm": 26, "550 nm": 27, "633 nm": 21, "650 nm": 20}, "permittivity_at_633_nm": {"ε1": 6.7, "ε2": 2.3}, "dip_in_reflectance": {"wavelength_nm": 740, "reflectance_percent": 13}, "interband_ε2": {"0.5 eV": 13, "0.75 eV": 11, "1 eV": 9.1, "1.25 eV": 6.9, "1.5 eV": 3.8, "2 eV": 2.5, "3 eV": 5.5, "5 eV": 9.0}, "colour_CIELAB": {"L*": 58, "a*": -5, "b*": -2, "C*": 6}, "sunlight_absorbed_by_an_opaque_piece_percent": 67, "daylight_through_a_10_nm_film_percent": 61, "width_of_hyperbolic_range_eV": 0.0, "absorption_of_a_small_sphere_in_water_um2_per_um3": {"400 to 700 nm": 7.8, "700 to 1350 nm": 14}, "mean_interband_ε2_from_800_to_2500_nm": 8.8}, "structure": {"cell": {"a": 8.542, "c": 22.171}, "sites": [["La", "6c", 0, 0, 0.2392], ["La", "18h", 0.1574, 0.8426, 0.5686], ["P", "9d", 0.5, 0, 0.5], ["N", "3b", 0, 0, 0.5], ["Te", "3a", 0, 0, 0], ["Te", "9e", 0.5, 0, 0]], "relaxed_in": "r²SCAN+rVV10", "starting_structure": "a calculated one from the Alexandria database"}, "ground_state": {"method": "r²SCAN+rVV10", "program": "dft", "energy_above_hull_meV_per_atom": 62, "magnetic_order": "none"}, "notes_on_the_results": {"notes": ["The free electrons' plasma energy is 2.63 eV (3.0 across c and 1.8 along c). The plasmon is given for light polarised across c, where the crystal conducts best. That polarisation's ε₁ first rises through zero at 1.47 eV, but with an ε₂ of 2.8 that is too damped to count as a plasmon. With such a loss a zero counts only if its width is under a fifth of its energy, and this one's width is 0.40 eV. The lowest zero that is sharp, or has little loss, is the plasmon at 14.45 eV.", "Up to 8 eV, the mean ε₂ of the transitions between bands has a local peak of 10 at 4.1 eV. For light polarised across c, the ε₂ of the transitions between bands is already over 1 at 0.3 eV, the lowest energy that is looked at, so no onset is given. A clear window, in which it stays under 1 just above the plasmon, is looked for only where the plasmon lies under 5 eV.", "Between 0.5 and 5 eV, a small sphere of it in water absorbs with its most prominent peak at 1.35 eV, where its cross-section for each volume is 24 μm² per μm³ and ε is −1.7 + 3.8i for the polarisation that absorbs most. By 5 eV that cross-section has risen further, to 41. The sphere's plasmon needs ε₁ near −3.5 and a small ε₂.", "From 0.60 eV to 1.46 eV, ε₁ is negative for one polarisation and positive for another, and that is the widest of several such stretches. But to count as hyperbolic it has to be larger in size than ε₂ in both, and no such range is 0.05 eV wide. Within that stretch it comes nearest at 0.77 eV, where ε is −13 + 15i across c and 6.6 + 7.3i along c."]}, "run_times": {"this_property": ["r²SCAN+rVV10 single point with independent-particle optics (16 atoms, 5×5×5 k-mesh, 309 bands, k·p interpolation between the k-points): 56 s on 16 vCPUs (AMD EPYC)."]}}